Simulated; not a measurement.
{"formula": "SrGa3Ge", "space_group": "I4mm", "property": "optical response and colour of a metal", "method": {"name": "r²SCAN", "program": "dft", "known_error": "In our tests on 21 metals, its reflectance near 633 nm missed the measured one by 4 percentage points in the median, but by 19 to 28 in copper, TiN and AuAl₂, and in an earlier test by 38 in VN."}, "notes": ["The spectrum is that of independent particles, without local fields or spin–orbit coupling. The free electrons' damping isn't calculated, but taken as 0.1 eV. The transitions between bands are smeared by 0.1 eV, and their lifetimes, which would smooth peaks and dips, are left out.", "A reflectance is a flat surface's at normal incidence, and the colour is that of its mirror reflection in daylight. They and ε are means over polarisations. The film is free-standing and has that mean ε, and the sunlight is AM1.5G. The sphere is far smaller than the wavelength, and a value for a range is a mean over photon energy. The dip is the lowest clear local minimum from 390 to 750 nm, and its place is only rough.", "The lowest plasmon is taken as the first energy at which ε₁ rises through zero with an ε₂ under 2, or under 5 if that zero is sharp. The strongest peak of energy loss can lie far higher. Over 8 eV ε₁ often grazes zero, so the plasmon can be many eV wide, and another zero could have counted. Its energy hasn't been tested against measurement."], "values": {"unscreened_plasma_energy_of_free_electrons_eV": 5.25, "least_unscreened_plasma_energy_over_polarisations_eV": 2.34, "polarisation_of_plasmon_and_onset": "across c", "lowest_plasmon_eV": 13.18, "interband_onset_eV": null, "reflectance_percent": {"450 nm": 62, "550 nm": 59, "633 nm": 60, "650 nm": 59}, "permittivity_at_633_nm": {"ε1": 3.6, "ε2": 23}, "dip_in_reflectance": {"wavelength_nm": 690, "reflectance_percent": 59}, "interband_ε2": {"0.5 eV": 48, "0.75 eV": 38, "1 eV": 29, "1.25 eV": 25, "1.5 eV": 24, "2 eV": 23, "3 eV": 20, "5 eV": 6.2}, "colour_CIELAB": {"L*": 82, "a*": 2, "b*": -2, "C*": 3}, "sunlight_absorbed_by_an_opaque_piece_percent": 37, "daylight_through_a_10_nm_film_percent": 17, "width_of_hyperbolic_range_eV": 0.0, "absorption_of_a_small_sphere_in_water_um2_per_um3": {"400 to 700 nm": 11, "700 to 1350 nm": 3.6}, "mean_interband_ε2_from_800_to_2500_nm": 32}, "structure": {"cell": {"a": 4.599, "c": 10.169}, "sites": [["Sr", "2a", 0, 0, 0], ["Ga", "2a", 0, 0, 0.3694], ["Ga", "4b", 0, 0.5, 0.2478], ["Ge", "2a", 0, 0, 0.6182]], "relaxed_in": "r²SCAN", "starting_structure": "a calculated one from the Alexandria database"}, "ground_state": {"method": "r²SCAN", "program": "dft", "energy_above_hull_meV_per_atom": 44, "magnetic_order": "none"}, "notes_on_the_results": {"notes": ["The free electrons' plasma energy is 5.25 eV (6.2 across c and 2.3 along c). The plasmon is given for light polarised across c, where the crystal conducts best. With the transitions between bands, the lowest plasmon lies at 13.18 eV, where that polarisation's ε₁ rises through zero and ε₂, with the free electrons' part, is 0.16.", "Up to 8 eV, the mean ε₂ of the transitions between bands has a local peak of 48 at 0.5 eV. For light polarised across c, the ε₂ of the transitions between bands is already over 1 at 0.3 eV, the lowest energy that is looked at, so no onset is given. A clear window, in which it stays under 1 just above the plasmon, is looked for only where the plasmon lies under 5 eV.", "At 633 nm, by axis, ε is −7.9 + 23i across c and 27 + 23i along c. Depending on the polarisation, it reflects 63% across c and 53% along c, a contrast of 10 points.", "The absorption of a small sphere of it in water has no strong, clear peak between 0.5 and 5 eV, but rises to 69 μm² per μm³ by 5 eV. The sphere's plasmon needs ε₁ near −3.5 and a small ε₂.", "From 0.36 eV to 2.70 eV, ε₁ is negative for one polarisation and positive for another. But to count as hyperbolic it has to be larger in size than ε₂ in both, and no such range is 0.05 eV wide. Within that stretch it comes nearest at 0.82 eV, where ε is −41 + 53i across c and 9.9 + 13i along c."]}, "run_times": {"this_property": ["r²SCAN single point with independent-particle optics (5 atoms, 600 k-points, 71 bands, k·p interpolation between the k-points): 43 s on 4 vCPUs (AMD EPYC)."]}}